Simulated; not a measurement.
{"formula": "GdMnO3", "space_group": "Pnma", "property": "relaxed structure and ground state", "method": {"name": "RPBE", "program": "dft", "in_general": "The crystal is relaxed with density functional theory in a plane-wave PAW code, using RPBE, a GGA functional, with spin. DFT starts from a learned potential's guess (PET-MAD or PET-OMat) where that lies near the starting structure, and from the starting structure too where the guess goes far. A few collinear magnetic orders are tried wherever a moment survives, and the relaxation keeps the starting symmetry unless such an order lowers it. All this is at 0 K, for perfectly ordered crystals, without zero-point energy, spin–orbit coupling, a Hubbard U or long-range dispersion forces."}, "values": {"volume_Å3_per_atom": 12.28, "density_g_per_cm3": 7.04, "formation_energy_eV_per_atom": -2.454, "band_gap_eV": 0.3, "least_direct_gap_eV": 0.3, "magnetic_order": "ferrimagnetic", "net_spin_moment_μB_per_formula_unit": 3.0, "largest_atomic_spin_moment_μB": 6.79}, "structure": {"cell": {"a": 6.025, "b": 7.506, "c": 5.429}, "sites": [["Gd", "4c", 0.0834, 0.25, 0.4842], ["Mn", "4a", 0, 0, 0], ["O", "4c", 0.4636, 0.25, 0.6094], ["O", "8d", 0.1689, 0.5518, 0.7069]], "relaxed_in": "RPBE", "starting_structure": "a measured one from the Crystallography Open Database", "before_relaxation": {"space_group": "Pnma", "cell": {"a": 5.866, "b": 7.431, "c": 5.318}, "sites": [["Gd", "4c", 0.0807, 0.25, 0.4834], ["Mn", "4a", 0, 0, 0], ["O", "4c", 0.471, 0.25, 0.603], ["O", "8d", 0.1754, 0.5508, 0.7057]]}}, "measured": ["Measured at an unlisted temperature: a = 5.866 Å, b = 7.431 Å and c = 5.318 Å (Mori et al., Materials Letters 54, 238, 2002; COD 1531806). The relaxed volume is 5.9% larger. In the measured cell, the relaxed fractional coordinates put every atom within 0.06 Å of its measured place."], "notes_on_the_results": {"notes": ["Relaxed GdMnO₃: space group Pnma, 20 atoms in the primitive cell, 12.28 Å³ per atom, 7.04 g/cm³", "Neighbours: Gd has 8 O at 2.32 to 2.62 Å [1 more O at 3.30 Å]. Mn has 6 O (2 at 1.93, 2 at 1.98 and 2 at 2.32 Å) [MnO₆ octahedron, uneven bonds, angles 85 to 95°]. O1 has 2 Mn at 1.98 Å (143° apart) and 2 Gd at 2.32 and 2.39 Å. O2 has 2 Mn at 1.93 and 2.32 Å and 3 Gd (1 at 2.37, 1 at 2.59 and 1 at 2.62 Å). The shortest Gd–Mn distance is 3.13 Å, Mn–Mn 3.75 Å and Gd–Gd 3.89 Å.", "Formation energy: −2.454 eV per atom, from ferromagnetic hcp Gd (space group P6_3/mmc), α-Mn (space group I-43m, taken as ferrimagnetic, unlike the real metal) and O₂ molecules.", "Magnetism: ferrimagnetic, with a net moment of 3.00 μB per formula unit (μ₀M = 0.570 T). Spins are opposed in all of the Gd–Mn pairs at 3.13 Å and in all at 3.27 Å. The pairs of Mn spins that O bridges at over 140° are Mn–O–Mn at 3.75 Å (143°) and 4.06 Å (145°). The moments within atomic spheres, whose radii are about 0.4 of each atom's shortest bond and so grow with it, are Gd 6.79, Mn −3.18, O1 −0.03, O2 −0.07 μB.", "This is the lowest state found from 37 collinear starts. On the structure relaxed from parallel spins, rougher runs with fewer k-points give the states these energies in meV per Gd or Mn atom, by the share of pairs that are opposed: this order (none of Mn–Mn at 3.75 Å, none at 4.06 Å, none of Gd–Gd at 3.89 Å, none at 3.94 Å and all of Gd–Mn at 3.13 Å), −25; half of Mn–Mn at 3.75 Å, half at 4.06 Å, none of Gd–Gd at 3.89 Å, none at 3.94 Å and 3/4 of Gd–Mn at 3.13 Å, −19.7; none of Mn–Mn at 3.75 Å, none at 4.06 Å, half of Gd–Gd at 3.89 Å, half at 3.94 Å and 3/4 of Gd–Mn at 3.13 Å, −19.0; all of Mn–Mn at 3.75 Å, all at 4.06 Å, all of Gd–Gd at 3.89 Å, all at 3.94 Å and half of Gd–Mn at 3.13 Å, −12.5; parallel, 0. With the full k-points, and relaxed only where that promised a gain, this state lies 25 meV per Gd or Mn atom below parallel spins. Relaxing this order promised next to no gain, so its structure is the one to which the parallel start relaxed. The list leaves out further states, from −18.9 up.", "Band gap (RPBE): 0.30 eV, direct, at a point near k = (0, 0, 0.19). Both edges belong to the minority spin. Here k is in the reciprocal axes of the conventional cell."]}, "run_times": {"this_calculation": ["RPBE single point, 36 runs (20 atoms, spin-polarised): from 20 s (48 k-points, light settings) to 66 s (160 k-points) on 4 vCPUs (Intel Xeon), summing to 26 min.", "RPBE single point, 7 runs (spin-polarised): from 7 s (40 atoms, 24 k-points, light settings) to 48 s (40 atoms, 105 k-points) on 16 vCPUs, summing to 2.5 min.", "RPBE relaxation, 2 runs (spin-polarised): 25 s (20 atoms, 160 k-points, 8 steps) and 62 s (40 atoms, 36 k-points, 6 steps) on 16 vCPUs (Intel Xeon).", "RPBE single point with band energies, 3 runs (20 atoms, 210 k-points, spin-polarised): from 16 s (bands at 7 k-points) to 25 s (bands at 115 k-points) on 16 vCPUs (Intel Xeon), summing to 58 s.", "Together these used 3.0 vCPU-hours."]}}